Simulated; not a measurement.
{"formula": "Li4Mn3Sn5O16", "space_group": "Cm", "property": "relaxed structure and formation energy", "method": {"name": "r²SCAN+U (U = 1.7 eV on Mn)", "program": "dft", "known_error": "On oxides and halides with a U in our tests, it missed measured formation enthalpies by 0.03 eV per atom and volumes by 1% on average. Its competing phases and elements may have used any of our builds. Put on one zero, their energies agreed within 0.13 meV per atom in nine of ten, but about one magnetic run in fifty ended in another state."}, "notes": ["A learned potential took the relaxation's first steps, and DFT finished it. No distortion of lower symmetry was looked for, except any that an order of spins or orbitals brings, so the crystal may be unstable against one.", "The values with spin–orbit coupling rest on a further run, with no atom moved and the spins started along c. All the others leave it out.", "The hull is built from a list of measured and predicted phases of these elements, in the same method. Most of those were relaxed by a learned potential and then loosely by DFT, which in a few left the potential's cell as it was.", "The energies of the metals with a U, and of O₂, F₂ and Cl₂, each have a shift that is fitted to measured formation enthalpies.", "A label such as Li1 counts that element's sites, in the structure's order.", "The formation energy is relative to bcc Li, Mn's fitted energy, grey Sn and O₂'s fitted energy.", "Our list of phases has no other structure of this formula, so none was compared.", "The relaxed crystal is itself among the listed phases, one from the Materials Project.", "In our tests on oxides, the gap in r²SCAN with a U missed measured ones by 0.5 eV on average, and was about as often too wide as too narrow.", "r²SCAN+U can choose the wrong magnetic order, or give one to a crystal that really has none."], "caution": "Some of these results are doubtful; see the notes after them.", "values": {"formation_energy_eV_per_atom": -2.04, "energy_above_hull_meV_per_atom": 26, "band_gap_eV": 0.38, "gap_is_direct": false, "least_direct_gap_eV": 0.46, "density_g_per_cm3": 5.43, "volume_Å3_per_atom": 11.38, "magnetic_order": "ferrimagnetic", "kind_of_order_is_decided_in_this_method": false, "net_moment_μB_per_formula_unit": 5.0, "formation_energy_with_spin_orbit_eV_per_atom": -2.036, "band_gap_with_spin_orbit_eV": 0.38, "dimensions_of_bonding": 3, "is_polar": true, "nearest_neighbours_Å": {"Li–O": 1.79, "Mn–O": 1.95, "Sn–O": 2.01}, "neighbours": {"Li1": "4 O (1 at 1.79 and 3 at 2.00 Å) [LiO₄ tetrahedron, uneven bonds, angles 95 to 125°]", "Li2": "4 O (1 at 1.81, 2 at 1.94 and 1 at 2.22 Å) [LiO₄, with angles of 92, 102, 112 and 125°]", "Li3 and Li4": "4 O at 1.98 to 2.12 Å [LiO₄ tetrahedron, angles 105 to 114°]", "Mn1": "6 O at 2.08 to 2.20 Å [MnO₆ octahedron, angles 78 to 99°]", "Mn2": "6 O at 1.95 to 2.24 Å [MnO₆ octahedron, uneven bonds, angles 79 to 101°]", "Sn1 and Sn2": "6 O at 2.04 to 2.20 Å [SnO₆ octahedron, angles 79 to 99°]", "Sn3 and Sn4": "6 O at 2.01 to 2.11 Å [SnO₆ octahedron, angles 82 to 97°]", "O1 and O2": "1 Li at 1.81 to 2.00 Å, 2 Mn at 1.96 to 2.01 Å and 1 Sn at 2.07 to 2.10 Å", "O3, O8, O9, O10, O11 and O12": "1 Li at 1.79 to 2.00 Å, 2 Sn at 2.01 to 2.10 Å and 1 Mn at 2.08 to 2.24 Å", "O4 and O7": "3 Sn at 2.10 to 2.20 Å and 1 Li at 2.12 to 2.22 Å", "O5 and O6": "2 Mn at 1.95 to 1.98 Å, 1 Li at 2.05 to 2.10 Å and 1 Sn at 2.11 to 2.19 Å"}, "shortest_distances_of_other_pairs_Å": {"Li–Sn": 2.8, "Li–Mn": 2.81, "Mn–Mn": 2.96, "Sn–Sn": 2.97, "Mn–Sn": 3.03, "Li–Li": 3.52}, "lowest_mixture_of_other_formulas": [{"formula": "SnO2", "space_group": "P4_2/mnm", "share_of_atoms": 0.375, "formation_energy_eV_per_atom": -1.968, "structure_is_from": "the Materials Project"}, {"formula": "LiMnO2", "space_group": "P2_1/c", "share_of_atoms": 0.286, "formation_energy_eV_per_atom": -2.177, "structure_is_by_analogy": true}, {"formula": "Li2SnO3", "space_group": "C2/c", "share_of_atoms": 0.214, "formation_energy_eV_per_atom": -2.135}, {"formula": "Mn2SnO4", "space_group": "Imma", "share_of_atoms": 0.125, "formation_energy_eV_per_atom": -1.989, "structure_is_from": "the Materials Project"}], "energy_above_that_mixture_meV_per_atom": 26}, "structure": {"cell": {"a": 10.792, "b": 6.019, "c": 9.814, "beta": 91.99}, "sites": [["Li", "2a", 0, 0, 0], ["Li", "2a", 0.0196, 0, 0.5092], ["Li", "2a", 0.3382, 0, 0.5972], ["Li", "2a", 0.6698, 0, 0.0917], ["Mn", "2a", 0.1689, 0, 0.2788], ["Mn", "4b", 0.0855, 0.2543, 0.7829], ["Sn", "2a", 0.3275, 0, 0.0017], ["Sn", "2a", 0.6656, 0, 0.5073], ["Sn", "2a", 0.8311, 0, 0.7774], ["Sn", "4b", 0.4142, 0.2466, 0.2809], ["O", "2a", 0.0044, 0, 0.6922], ["O", "2a", 0.1556, 0, 0.8944], ["O", "2a", 0.341, 0, 0.3946], ["O", "2a", 0.4831, 0, 0.1521], ["O", "2a", 0.5256, 0, 0.664], ["O", "2a", 0.6641, 0, 0.8823], ["O", "2a", 0.8368, 0, 0.3978], ["O", "2a", 0.9937, 0, 0.1822], ["O", "4b", 0.0764, 0.2494, 0.4035], ["O", "4b", 0.2472, 0.2747, 0.6456], ["O", "4b", 0.2639, 0.23, 0.1447], ["O", "4b", 0.4115, 0.2552, 0.8989]], "relaxed_in": "r²SCAN+U (U = 1.7 eV on Mn)", "before_relaxation": {"source": "a calculated one from the Materials Project", "space_group": "Cm", "cell": {"a": 10.934, "b": 6.11, "c": 9.963, "beta": 91.97}, "sites": [["Li", "2a", 0, 0, 0], ["Li", "2a", 0.0111, 0, 0.5078], ["Li", "2a", 0.3357, 0, 0.5982], ["Li", "2a", 0.6676, 0, 0.0926], ["Mn", "2a", 0.1679, 0, 0.2804], ["Mn", "4b", 0.0837, 0.2543, 0.7821], ["Sn", "2a", 0.326, 0, 0.0018], ["Sn", "2a", 0.6632, 0, 0.5076], ["Sn", "2a", 0.8289, 0, 0.7782], ["Sn", "4b", 0.4129, 0.2461, 0.2803], ["O", "2a", 0.0022, 0, 0.6921], ["O", "2a", 0.1543, 0, 0.8938], ["O", "2a", 0.34, 0, 0.3946], ["O", "2a", 0.4824, 0, 0.1515], ["O", "2a", 0.5226, 0, 0.6635], ["O", "2a", 0.6615, 0, 0.8825], ["O", "2a", 0.8368, 0, 0.3985], ["O", "2a", 0.9932, 0, 0.1828], ["O", "4b", 0.0756, 0.2484, 0.4031], ["O", "4b", 0.2449, 0.275, 0.6463], ["O", "4b", 0.262, 0.2295, 0.1452], ["O", "4b", 0.4107, 0.2555, 0.8991]]}}, "notes_on_the_results": {"notes": ["Through its 4 O, each Li shares edges with 0 to 2 Mn and 0 to 2 Sn, and corners with 1 to 5 Mn and 4 to 8 Sn. Through its 6 O, Mn1 shares edges with 1 Li and 5 Sn, and corners with 4 Li and 2 Sn. Through its 6 O, Mn2 shares edges with 1 Li, 2 Mn and 3 Sn, and corners with 4 Li and 2 Sn. Through its 6 O, each Sn shares edges with 0 to 1 Li, 1 to 4 Mn and 1 to 3 Sn, and corners with 4 to 6 Li, 0 to 4 Mn and 2 to 4 Sn (Sn–O–Sn 129 to 130°).", "The LiMnO₂ in the mixture lies 10 meV per atom below a measured form, which is in space group Pmmn (COD 4001898).", "The magnetic order is undecided, since the lowest states are too close to rank with confidence.", "The gap depends on the order: in r²SCAN+U and on the same k-points, another state, with opposed spins and no net moment, has a gap that is 0.17 eV wider.", "Occupations of the d shells' natural orbitals, out of 1 for each spin, with U = 1.7 eV on Mn: Mn1, majority 1.00 × 2, 0.99 × 3 and minority 0.11, 0.10, 0.03, 0.02 × 2; Mn2, majority 1.00 × 3, 0.98, 0.47 and minority 0.24, 0.16, 0.08, 0.06, 0.05.", "The electrons with a U may settle in several states, and this is the lowest that a search found in this cell.", "The band gap is indirect, from the zone-boundary point k = (0, 0, 0.5) to a point near k = (0.21, 0.49, −0.48). Both edges of the gap belong to the majority spin. The least direct gap within one spin lies at the zone-boundary point k = (0.5, 0.5, −0.5). Here k is in the reciprocal axes of the conventional cell."]}, "run_times": {"relaxation_and_ground_state": ["The learned potential PET-OMat, first guess at the structure, which DFT may not use (28 atoms): 13 s on 4 vCPUs (AMD EPYC).", "r²SCAN+U single point, 24 runs (spin-polarised): from 11 s (28 atoms, 18 k-points, light settings) to 2.9 min (56 atoms, 64 k-points) on 16 vCPUs (Intel Xeon), summing to 21 min.", "r²SCAN+U search for the lowest filling of the orbitals, 2 runs (28 atoms, spin-polarised, light settings): 64 s (12 k-points) and 95 s (9 k-points) on 4 vCPUs (Intel Xeon).", "r²SCAN+U relaxation, 3 runs (spin-polarised): from 67 s (28 atoms, 64 k-points, 5 steps) to 2.2 min (56 atoms, 32 k-points, 6 steps) on 16 vCPUs (Intel Xeon), summing to 4.6 min.", "r²SCAN+U single point with band energies, 4 runs (28 atoms, spin-polarised): from 68 s (48 k-points, bands at 22 k-points) to 2.2 min (128 k-points, bands at 261 k-points) on 16 vCPUs (Intel Xeon), summing to 6.4 min.", "r²SCAN+U+SOC single point with band energies (28 atoms, 48 k-points, bands at 22 k-points): 3.4 min on 16 vCPUs (Intel Xeon).", "Together these used 9.7 vCPU-hours."]}}